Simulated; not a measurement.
{"formula": "Pd9Ga2Sn", "space_group": "P4/mmm", "property": "electric field gradients and quadrupole couplings", "method": {"name": "r²SCAN", "program": "our DFT code", "known_error": "In our tests on 74 crystals, 83 quadrupole couplings of various elements lay typically 10% from the measured ones, and within 25% four times in five, though small ones can be far off."}, "notes": ["The gradients are for atoms at rest. Vzz is the tensor's principal value of largest size. A coupling is the size of eQVzz/h, for the isotope's tabulated quadrupole moment Q (Stone, IAEA, INDC(NDS)-0833, 2021). A site's number counts its element's sites in the structure's order.", "Spin–orbit coupling is left out, which can move the gradients at and beside Sn. In our tests it moved some heavy elements' by next to nothing, and Bi's in Bi₂Se₃ by over half."], "caution": "Some of these results are doubtful; see the notes after them.", "values": {"sites": {"Pd1": {"Vzz_1e21_V_per_m2": -7.55, "asymmetry": 0.0, "isotope": "105Pd", "quadrupole_coupling_size_MHz": 120, "highest_NQR_line_MHz": 36.1}, "Pd2": {"Vzz_1e21_V_per_m2": -5.1, "asymmetry": 0.24, "isotope": "105Pd", "quadrupole_coupling_size_MHz": 81.5, "highest_NQR_line_MHz": 24.2}, "Pd3": {"Vzz_1e21_V_per_m2": -4.48, "asymmetry": 0.0, "isotope": "105Pd", "quadrupole_coupling_size_MHz": 71.5, "highest_NQR_line_MHz": 21.4}, "Pd4": {"Vzz_1e21_V_per_m2": -6.38, "asymmetry": 0.08, "isotope": "105Pd", "quadrupole_coupling_size_MHz": 102, "highest_NQR_line_MHz": 30.5}, "Ga": {"Vzz_1e21_V_per_m2": -0.02}, "Sn": {"Vzz_1e21_V_per_m2": 0.62, "asymmetry": 0.0}}}, "structure": {"cell": {"a": 3.939, "c": 11.695}, "sites": [["Pd", "1a", 0, 0, 0], ["Pd", "2e", 0, 0.5, 0.5], ["Pd", "2g", 0, 0, 0.3369], ["Pd", "4i", 0, 0.5, 0.1744], ["Ga", "2h", 0.5, 0.5, 0.3386], ["Sn", "1c", 0.5, 0.5, 0]], "relaxed_in": "r²SCAN", "starting_structure": "a calculated one from the Alexandria database"}, "ground_state": {"method": "r²SCAN", "program": "our DFT code", "energy_above_hull_meV_per_atom": 47, "magnetic_order": "none"}, "notes_on_the_results": {"notes": ["By Löwdin's projections, Ga's p orbital along the axis of Vzz holds 0.68 electrons, and the two across it 0.69 each on average. These counts move charge from anions to cations, so they compare only between sites with like neighbours, and to about 0.03 electron. In our tests an imbalance of under 0.2 electron followed the gradient poorly.", "The gradient at Pd1, Pd2, Pd3 and Pd4 is what is left of large parts that cancel. In our repeats of gradients over 0.3 × 10²¹ V/m² that passed our other checks, our DFT code's and VASP's sizes differed by over a quarter at 3 of 36 sites of Pd and 12 of 55 of Pt.", "At Pd1, Pd2, Pd3, Pd4 and Sn, a coarser mesh of k-points may change the gradient by up to a quarter, or by 0.04 × 10²¹ V/m² where it is small.", "At Ga the asymmetry comes out as 0.00, with Vzz along c, and 69Ga's coupling and highest NQR line as 0.095 and 0.047 MHz. Only Vzz is given as a value, and it shows only that the gradient is near zero, since in a metal so small a one may be mostly the k-mesh's noise."]}, "run_times": {"this_property": ["Our DFT code, r²SCAN single point with electric field gradients (12 atoms, 1,014 k-points): 8 s on 16 vCPUs (AMD EPYC).", "Our DFT code, r²SCAN single point with electric field gradients (12 atoms, 486 k-points): 34 s on 4 vCPUs (Intel Xeon).", "Our DFT code, r²SCAN single point (12 atoms, 486 k-points): 34 s on 4 vCPUs (AMD EPYC).", "Together these used 6.7 vCPU-minutes."]}}